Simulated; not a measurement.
{"formula": "Ba2PuNbO6", "space_group": "C2/m", "property": "band gap", "method": {"name": "HSE06, without phonons or spin–orbit coupling", "program": "dft", "known_error": "We have no test on such magnets, and in our tests on four magnetic dioxides of actinides HSE06 missed the measured gap by 0.3 eV on average."}, "notes": ["The least direct gap is taken within one spin.", "HSE06 with spin–orbit coupling isn't set up here for magnets.", "Spin–orbit coupling, which is left out, splits a partly filled f shell, and may change this gap markedly.", "Coordinates of k are in the reciprocal axes of the conventional cell.", "The remaining notes are on the crystal's structure and ground state.", "A partly filled 5f shell has several states in r²SCAN, and a calculation can end in one that is up to 0.1 eV per atom above the lowest, with another gap and another ranking of the magnetic orders.", "r²SCAN puts the filled 5f levels of plutonium too high and the empty ones too low, so the real gap may be much wider than r²SCAN's, as it was by 1.5 to 2 eV in our tests of three dioxides.", "The ground state's two gaps alone don't show whether spin–orbit coupling has inverted the bands.", "r²SCAN can choose the wrong magnetic order, or give one to a crystal that really has none."], "caution": "The crystal's structure or ground state is in some doubt; see the notes after the results.", "structure": {"cell": {"a": 10.48, "b": 6.01, "c": 6.077, "beta": 124.95}, "sites": [["Ba", "4i", 0.2488, 0, 0.7441], ["Pu", "2a", 0, 0, 0], ["Nb", "2d", 0, 0.5, 0.5], ["O", "4i", 0.27, 0, 0.2122], ["O", "8j", 0.0314, 0.2651, 0.3007]], "relaxed_in": "r²SCAN", "starting_structure": "a calculated one, made by putting other elements into a structure from the Materials Project or the Crystallography Open Database and relaxing it with the learned potential PET-OMat"}, "values": {"band_gap_eV": 1.7, "gap_type": "indirect", "valence_top_at": "zone-boundary point k = (0.5, 0.5, −0.5)", "conduction_bottom_at": "zone-boundary point k = (1, 0, 0)", "least_direct_gap_eV": 1.76, "least_direct_gap_at": "Γ", "band_gap_with_spin_orbit_eV": null}, "ground_state": {"method": "r²SCAN", "program": "dft", "energy_above_hull_meV_per_atom": 0, "band_gap_eV": 0.49, "band_gap_with_spin_orbit_eV": 0.15, "magnetic_order": "ferromagnetic", "kind_of_order_is_decided_in_this_method": false}, "notes_on_the_results": {"notes": ["Both edges belong to the majority spin.", "The remaining notes are on the crystal's structure and ground state.", "The ground state's moments on plutonium are the spins alone, without the orbital moments that spin–orbit coupling brings. The real moments on plutonium, and their order, may be quite different, or they may vanish.", "The magnetic order is undecided, since the lowest states are too close to rank with confidence.", "The gap depends on the order: in r²SCAN and on the same k-points, another state, with opposed spins and no net moment, has a gap that is 0.20 eV wider."]}, "run_times": {"this_property": ["HSE06 single point with band energies, 2 runs (10 atoms, 48 k-points, bands at 5 k-points, spin-polarised): 3.5 to 5.3 min each on 16 vCPUs (AMD EPYC).", "PBEsol+U single point, 3 runs (10 atoms, 16 k-points, spin-polarised): 4 to 22 s each on 4 vCPUs (AMD EPYC), summing to 32 s.", "PBEsol+U search for the lowest filling of the orbitals (10 atoms, 16 k-points, spin-polarised, light settings): 32 s on 4 vCPUs (AMD EPYC).", "Together these used 2.4 vCPU-hours."]}}